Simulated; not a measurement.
{"material": "amorphous SiO₂/largely crystalline HfO₂ with an oxide layer of 50% Al and 50% Y", "family": "dipole layers between amorphous silica and largely crystalline hafnia", "design": {"dopant": "Y", "codopant": "Al", "share": 50}, "added_cations_1e14_per_cm2": {"Al": 3.63, "Y": 3.63}, "method": "Learned potentials made this structure. NEP89 quenched the two films, and PET-MAD relaxed them, and then, with every mass set to 25 u, melted the middle of the stack at 5000 K, held it at 3200 K for 4.5 ps, cooled it to 1400 K in 9 ps and then to 100 K, and relaxed it. r²SCAN at 500 eV (PAW, Γ point, dipole correction) then relaxed it for up to 12 steps, towards 0.12 eV/Å. Atoms tagged 0 stayed where the potentials put them, and those tagged 2 moved as one body. The undoped stacks' and crystalline oxides' values were calculated beforehand in the DFT code, with the same PAW files. A threshold shift is the vacuum step of a blank, which is the same stack with a layer of HfO₂, less this stack's.", "check_against_measurements": "This method missed its check: for six elements, differences between mean shifts were 0.32 V off, where 0.25 was allowed and predicting no change gives 0.44. That supports a large change's direction, and not its size. The other quantities are unchecked. Measured with Al alone, in other stacks: +40 mV for each 10¹⁴/cm² (Suarez-Segovia et al., IEEE Electron Device Letters), and +0.12 V for 0.56 nm of its oxide (Zheng et al., IEEE Transactions on Electron Devices, 2022). Measured with Y alone, in other stacks: −0.14 V for 0.1 nm of its oxide, and −0.22 V for 0.7 nm (Zheng et al., IEEE Transactions on Electron Devices, 2022).", "limits": "There is no silicon channel, gate metal or fixed charge, and the layer was put at the interface by hand. The potentials have no explicit long-range electrostatics. PET-MAD's energies favour large dipoles more than r²SCAN's do, so it probably exaggerates differences between layers. The slab's free faces can set its gap. The melt's height is fixed by an assumed volume for each oxide, which the added thickness mostly repeats.", "note": "This is one small glass. Its step scatters from glass to glass by 0.6 to 1.2 V, depending on the layer, so only the mean of many is a prediction. A state's shares are as the DFT code divides it among the atoms, and another division would give other shares.", "zero_of_the_shifts": "The blank only adds HfO₂ to HfO₂, which should shift nothing, yet its vacuum step lies 0.26 ± 0.05 V from that of the stack with no layer, for an unknown cause. So the zero of these shifts is unsure by about that much, and those from the blank were mostly more negative than the measured ones. This layer's mean shift is negative from the blank and positive from the stack with no layer, so the calculation doesn't show which way it moves a threshold.", "threshold_shift_of_all_cells_V": {"mean": -0.181, "standard_error": 0.07, "cells": 128, "mean_from_the_stack_with_no_layer": 0.084}, "r2SCAN": {"vacuum_step_hafnia_less_silica_eV": -1.317, "slab_gap_eV": 4.265, "highest_filled_state_shares": {"O": 0.95, "Si": 0.0, "Hf": 0.05, "Al": 0.0, "Y": 0.0}, "lowest_empty_state_shares": {"O": 0.39, "Si": 0.0, "Hf": 0.6, "Al": 0.0, "Y": 0.0}, "threshold_shift_V": -0.048, "largest_force_left_eV_per_angstrom": 0.114, "dopants": {"Al": {"effective_coordination_number": 3.93, "oxygen_bond_angstrom": 1.763, "share_of_its_oxygens_on_Si": 0.5, "share_of_its_oxygens_on_Hf": 0.69}, "Y": {"effective_coordination_number": 5.72, "oxygen_bond_angstrom": 2.273, "share_of_its_oxygens_on_Si": 0.63, "share_of_its_oxygens_on_Hf": 0.47}}, "Si_O_Si_bridges": 37, "oxygens_on_one_Si": 22, "O_O_bonds": 0}, "structure_from_the_learned_potentials": {"cell_angstrom": [10.5, 10.5, 29.0], "elements": "O O O O O Si Si O Si Si Si Si O O O O O O Si O O O Si O Si Si O Si Si O O O O O O Si O O O O Si O O O O Si Si Si O O O Si Si Si O O O O O O O Si O O O Si O O Si Si O O Hf O O O Hf Hf O O O O Hf O O Hf O O Hf O Hf O O O Hf O O O O O Hf Hf O O O O O O O Hf O O O O O O O Hf Hf Hf Hf O O O O O Hf O O Hf Hf O O Hf Hf O O Hf Hf O Hf Hf O O O Al O Y Al O Al O O O O O Al Y O Y Y O O O", "tags": "00011101110100101100001110110011101000110001010010101100001001111000111112211211212111211122221112222112222221121112112221112222221211211211122111111111111111111111", "positions_angstrom": [[0.65, 7.372, 8.706], [7.923, 1.244, 8.935], [8.606, 9.774, 5.922], [2.673, 6.274, 11.134], [6.033, 8.468, 10.11], [6.51, 6.947, 9.95], [7.054, 9.508, 6.365], [8.536, 5.782, 13.388], [7.891, 2.848, 9.249], [5.588, 3.385, 11.201], [3.577, 5.791, 7.297], [2.349, 9.598, 17.592], [9.646, 9.429, 8.23], [1.666, 3.479, 5.37], [9.306, 8.682, 10.763], [0.365, 2.667, 7.468], [8.215, 9.531, 13.808], [5.132, 6.101, 9.974], [6.63, 6.561, 7.1], [2.725, 1.775, 6.992], [2.504, 6.864, 6.698], [7.392, 6.573, 8.545], [9.551, 1.397, 16.78], [0.51, 1.932, 11.399], [5.449, 4.547, 14.799], [6.426, 0.661, 8.672], [5.615, 0.478, 10.038], [7.159, 5.595, 12.631], [10.016, 9.482, 6.662], [9.395, 3.806, 5.597], [8.977, 3.387, 10.318], [7.254, 6.579, 11.337], [4.75, 0.944, 14.454], [0.58, 0.2, 6.478], [5.25, 2.144, 12.238], [1.262, 1.297, 7.481], [8.175, 3.65, 7.91], [7.003, 2.709, 5.671], [6.364, 3.083, 9.814], [4.114, 4.03, 10.867], [0.353, 3.848, 6.321], [1.536, 0.612, 8.91], [5.041, 6.431, 7.389], [2.77, 1.428, 12.832], [3.737, 4.37, 6.551], [5.345, 9.661, 10.95], [5.783, 1.675, 5.98], [3.136, 2.977, 5.986], [5.03, 5.493, 16.028], [4.432, 2.27, 5.253], [9.702, 1.344, 15.177], [7.929, 3.869, 6.324], [3.674, 5.462, 10.17], [9.654, 2.775, 11.627], [6.676, 9.743, 7.938], [6.801, 7.912, 6.195], [5.627, 1.62, 7.615], [6.175, 0.134, 5.538], [5.894, 9.788, 12.471], [0.434, 5.36, 6.938], [0.163, 8.031, 6.245], [10.336, 8.566, 9.516], [8.727, 1.806, 12.527], [6.763, 4.139, 12.02], [3.761, 9.582, 11.21], [0.928, 6.899, 7.151], [2.892, 5.455, 8.728], [7.207, 5.324, 6.213], [4.101, 2.112, 13.496], [1.718, 7.429, 11.729], [0.277, 6.814, 12.267], [10.315, 3.775, 12.786], [8.279, 0.031, 19.48], [1.559, 0.188, 21.734], [10.304, 8.293, 23.744], [7.166, 1.768, 20.062], [5.065, 8.56, 19.631], [3.307, 1.605, 22.218], [7.115, 0.62, 15.774], [6.657, 7.017, 20.087], [6.808, 0.235, 23.689], [10.43, 6.566, 20.08], [10.305, 6.853, 22.221], [3.562, 7.041, 20.145], [0.479, 1.856, 17.37], [8.62, 3.249, 19.604], [5.055, 7.968, 21.93], [3.277, 1.535, 20.154], [1.368, 1.643, 19.352], [6.768, 8.267, 16.249], [5.056, 9.441, 23.319], [8.567, 5.439, 21.735], [3.306, 0.235, 23.69], [8.553, 7.965, 21.933], [0.553, 1.749, 13.622], [3.404, 4.422, 19.506], [5.139, 7.122, 18.112], [6.802, 8.294, 23.747], [5.056, 2.719, 21.927], [6.807, 5.484, 23.69], [5.056, 4.19, 23.318], [1.422, 5.23, 19.546], [5.994, 3.959, 19.203], [10.309, 5.484, 23.694], [3.306, 5.486, 23.692], [3.307, 8.295, 23.745], [8.567, 0.188, 21.735], [1.558, 5.438, 21.735], [10.308, 0.233, 23.692], [9.786, 8.78, 12.854], [2.738, 2.528, 17.932], [8.556, 2.716, 21.932], [1.132, 5.673, 17.714], [0.506, 10.309, 12.969], [0.552, 5.613, 14.861], [1.555, 7.966, 21.934], [1.776, 8.304, 16.884], [8.471, 9.092, 15.866], [3.304, 6.856, 22.219], [6.804, 6.855, 22.221], [1.556, 9.44, 23.32], [1.786, 2.444, 14.937], [4.405, 8.482, 15.453], [0.282, 3.611, 19.634], [5.061, 0.192, 21.734], [10.308, 3.044, 23.742], [8.556, 9.439, 23.32], [6.804, 3.045, 23.743], [1.559, 2.716, 21.93], [1.558, 4.19, 23.319], [8.721, 6.917, 19.112], [3.308, 3.044, 23.744], [9.211, 7.451, 17.212], [5.05, 5.627, 19.56], [6.805, 1.606, 22.219], [8.408, 4.962, 18.797], [9.104, 10.431, 17.397], [8.56, 4.19, 23.319], [4.471, 2.659, 19.011], [6.421, 9.8, 18.864], [0.487, 6.902, 16.303], [10.308, 1.603, 22.218], [5.057, 5.441, 21.733], [1.416, 10.293, 18.7], [8.953, 8.804, 19.647], [5.301, 7.208, 16.318], [4.239, 3.617, 14.129], [7.04, 0.889, 13.528], [2.06, 1.848, 16.49], [2.331, 8.122, 13.014], [10.241, 5.455, 13.37], [8.395, 2.41, 17.475], [9.878, 1.392, 19.941], [5.951, 5.715, 13.726], [5.399, 1.866, 17.415], [2.76, 0.21, 16.424], [6.844, 2.267, 16.505], [1.931, 0.317, 10.932], [3.821, 9.443, 18.334], [3.876, 9.427, 13.583], [5.207, 10.237, 16.636], [1.235, 8.651, 10.642], [6.58, 3.426, 15.229], [10.026, 8.215, 14.855]]}, "structure_after_r2SCAN": {"cell_angstrom": [10.5, 10.5, 29.0], "elements": "O O O O O Si Si O Si Si Si Si O O O O O O Si O O O Si O Si Si O Si Si O O O O O O Si O O O O Si O O O O Si Si Si O O O Si Si Si O O O O O O O Si O O O Si O O Si Si O O Hf O O O Hf Hf O O O O Hf O O Hf O O Hf O Hf O O O Hf O O O O O Hf Hf O O O O O O O Hf O O O O O O O Hf Hf Hf Hf O O O O O Hf O O Hf Hf O O Hf Hf O O Hf Hf O Hf Hf O O O Al O Y Al O Al O O O O O Al Y O Y Y O O O", "tags": "00011101110100101100001110110011101000110001010010101100001001111000111112211211212111211122221112222112222221121112112221112222221211211211122111111111111111111111", "positions_angstrom": [[0.65, 7.372, 8.706], [7.923, 1.244, 8.935], [8.606, 9.774, 5.922], [2.775, 6.328, 11.133], [6.035, 8.464, 10.097], [6.549, 6.96, 9.942], [7.054, 9.508, 6.365], [8.594, 5.808, 13.381], [7.921, 2.85, 9.24], [5.65, 3.45, 11.171], [3.577, 5.791, 7.297], [2.53, 9.71, 17.358], [9.646, 9.429, 8.23], [1.666, 3.479, 5.37], [9.319, 8.73, 10.727], [0.365, 2.667, 7.468], [8.415, 9.589, 13.645], [5.19, 6.082, 9.975], [6.63, 6.561, 7.1], [2.725, 1.775, 6.992], [2.504, 6.864, 6.698], [7.392, 6.573, 8.545], [9.747, 1.514, 16.589], [0.678, 2.081, 11.287], [5.551, 4.659, 14.702], [6.426, 0.661, 8.672], [5.594, 0.463, 10.027], [7.234, 5.674, 12.588], [10.016, 9.482, 6.662], [9.395, 3.806, 5.597], [9.054, 3.436, 10.23], [7.363, 6.631, 11.288], [4.906, 1.041, 14.403], [0.58, 0.2, 6.478], [5.374, 2.18, 12.174], [1.262, 1.297, 7.481], [8.175, 3.65, 7.91], [7.003, 2.709, 5.671], [6.406, 3.114, 9.791], [4.146, 4.036, 10.847], [0.353, 3.848, 6.321], [1.536, 0.612, 8.91], [5.041, 6.431, 7.389], [2.935, 1.467, 12.771], [3.737, 4.37, 6.551], [5.336, 9.636, 10.946], [5.783, 1.675, 5.98], [3.136, 2.977, 5.986], [5.119, 5.587, 15.942], [4.432, 2.27, 5.253], [9.906, 1.474, 14.992], [7.929, 3.869, 6.324], [3.718, 5.468, 10.153], [9.75, 2.802, 11.514], [6.676, 9.743, 7.938], [6.801, 7.912, 6.195], [5.627, 1.62, 7.615], [6.175, 0.134, 5.538], [5.869, 9.79, 12.463], [0.434, 5.36, 6.938], [0.163, 8.031, 6.245], [10.35, 8.583, 9.498], [8.81, 1.784, 12.317], [6.809, 4.225, 11.982], [3.755, 9.518, 11.193], [0.928, 6.899, 7.151], [2.892, 5.455, 8.728], [7.207, 5.324, 6.213], [4.254, 2.183, 13.437], [1.758, 7.444, 11.676], [0.306, 6.798, 12.114], [10.337, 3.81, 12.711], [8.487, 0.152, 19.261], [1.755, 0.314, 21.491], [10.499, 8.419, 23.501], [7.35, 1.898, 19.828], [5.247, 8.71, 19.41], [3.502, 1.731, 21.974], [7.332, 0.746, 15.579], [6.853, 7.131, 19.856], [7.004, 0.361, 23.446], [10.623, 6.684, 19.844], [10.5, 6.979, 21.978], [3.738, 7.17, 19.906], [0.673, 1.974, 17.178], [8.836, 3.38, 19.365], [5.251, 8.094, 21.687], [3.485, 1.658, 19.932], [1.578, 1.749, 19.14], [6.935, 8.372, 16.015], [5.252, 9.567, 23.076], [8.763, 5.565, 21.492], [3.502, 0.362, 23.447], [8.748, 8.091, 21.69], [0.747, 1.921, 13.495], [3.603, 4.538, 19.272], [5.334, 7.297, 17.896], [6.998, 8.42, 23.504], [5.251, 2.845, 21.684], [7.003, 5.61, 23.446], [5.252, 4.317, 23.075], [1.632, 5.346, 19.324], [6.186, 4.117, 18.929], [10.504, 5.61, 23.451], [3.502, 5.612, 23.449], [3.502, 8.421, 23.502], [8.763, 0.314, 21.492], [1.754, 5.564, 21.492], [10.504, 0.359, 23.449], [10.028, 8.886, 12.734], [2.961, 2.61, 17.722], [8.752, 2.842, 21.689], [1.366, 5.778, 17.499], [0.693, 10.472, 12.846], [0.702, 5.67, 14.688], [1.751, 8.092, 21.691], [1.96, 8.4, 16.681], [8.664, 9.167, 15.692], [3.5, 6.982, 21.976], [6.999, 6.981, 21.978], [1.752, 9.567, 23.077], [1.977, 2.651, 14.78], [4.536, 8.584, 15.303], [0.471, 3.739, 19.405], [5.256, 0.318, 21.491], [10.504, 3.17, 23.499], [8.752, 9.566, 23.076], [7.0, 3.171, 23.5], [1.755, 2.842, 21.687], [1.754, 4.316, 23.076], [8.904, 7.021, 18.898], [3.504, 3.17, 23.501], [9.397, 7.53, 16.996], [5.225, 5.766, 19.302], [7.001, 1.732, 21.976], [8.624, 5.075, 18.538], [9.31, 10.544, 17.194], [8.755, 4.316, 23.076], [4.698, 2.773, 18.8], [6.615, 9.92, 18.638], [0.679, 6.981, 16.1], [10.503, 1.729, 21.975], [5.253, 5.567, 21.49], [1.61, 10.412, 18.471], [9.127, 8.916, 19.393], [5.461, 7.313, 16.11], [4.376, 3.709, 14.016], [7.151, 0.862, 13.342], [2.245, 1.97, 16.295], [2.224, 8.189, 13.001], [10.291, 5.499, 13.266], [8.596, 2.524, 17.27], [10.082, 1.508, 19.718], [6.004, 5.86, 13.643], [5.617, 1.953, 17.228], [2.876, 0.301, 16.145], [7.04, 2.389, 16.308], [2.024, 0.37, 10.888], [4.004, 9.592, 18.103], [3.774, 9.561, 13.581], [5.435, 10.337, 16.443], [1.24, 8.69, 10.626], [6.731, 3.595, 15.101], [10.237, 8.319, 14.698]]}, "run_times": ["melt and quench of 2 cells with the learned potential PET-MAD, 64 runs (164 atoms): 1,967 to 5,320 s each on 4 vCPUs (AMD EPYC, Intel Xeon).", "r²SCAN relaxation, 128 runs (164 atoms): 101 to 835 s each on 16 vCPUs (AMD EPYC, Intel Xeon).", "HSE06 single point, 4 runs (164 atoms): 487 to 615 s each on 16 vCPUs (AMD EPYC)."]}